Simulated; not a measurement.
{"formula": "Pb5SeS4", "space_group": "I4/mmm", "property": "electric field gradients and quadrupole couplings", "method": {"name": "r²SCAN+rVV10", "program": "dft", "known_error": "In our tests on 74 crystals, 83 quadrupole couplings of various elements lay typically 10% from the measured ones, and within 25% four times in five, though small ones can be far off."}, "notes": ["The gradients are for atoms at rest. Vzz is the tensor's principal value of largest size. A coupling is the size of eQVzz/h, for the isotope's tabulated quadrupole moment Q (Stone, IAEA, INDC(NDS)-0833, 2021). A site's number counts its element's sites in the structure's order.", "Spin–orbit coupling is left out, which can move the gradients at and beside Pb. In our tests it moved some heavy elements' by next to nothing, and Bi's in Bi₂Se₃ by over half.", "We haven't compared a gradient at Pb1, Pb2 and Pb3 with measurement, so the known error doesn't cover it.", "The remaining notes are on the crystal's structure and ground state.", "The ground state's two gaps alone don't show whether spin–orbit coupling has inverted the bands.", "Without spin–orbit coupling, the gap in r²SCAN+rVV10 of a compound of Pb, Bi or Po can be far wider than the real one, as it is in PbTe and Bi₂Te₃.", "With spin–orbit coupling a gap in r²SCAN+rVV10 is usually too narrow, unless the bands are inverted, so it needn't be nearer the real one than the gap without."], "structure": {"cell": {"a": 4.232, "c": 29.909}, "sites": [["Pb", "2a", 0, 0, 0], ["Pb", "4e", 0, 0, 0.2], ["Pb", "4e", 0, 0, 0.3978], ["Se", "2b", 0, 0, 0.5], ["S", "4e", 0, 0, 0.1007], ["S", "4e", 0, 0, 0.2993]], "relaxed_in": "r²SCAN+rVV10", "starting_structure": "a calculated one from the Alexandria database"}, "values": {"sites": {"Pb1": {"Vzz_1e21_V_per_m2": 13.2, "asymmetry": 0.0}, "Pb2": {"Vzz_1e21_V_per_m2": -3.1, "asymmetry": 0.0}, "Pb3": {"Vzz_1e21_V_per_m2": -3.71, "asymmetry": 0.0}, "Se": {"Vzz_1e21_V_per_m2": -0.37, "asymmetry": 0.0}, "S1": {"Vzz_1e21_V_per_m2": 0.031, "asymmetry": 0.0, "Vzz_axis": "along c (towards a neighbouring Pb)", "isotope": "33S", "quadrupole_coupling_size_MHz": 0.053, "highest_NQR_line_MHz": 0.026}, "S2": {"Vzz_1e21_V_per_m2": 0.014, "asymmetry": 0.0, "Vzz_axis": "along c (towards a neighbouring Pb)", "isotope": "33S", "quadrupole_coupling_size_MHz": 0.023, "highest_NQR_line_MHz": 0.011}}}, "ground_state": {"method": "r²SCAN+rVV10", "program": "dft", "energy_above_hull_meV_per_atom": 6, "magnetic_order": "none"}, "notes_on_the_results": {"notes": ["By Löwdin's projections, S1's p orbital along the axis of Vzz holds 1.57 electrons, and the two across it 1.57 each on average; S2's p orbital along the axis of Vzz holds 1.56 electrons, and the two across it 1.57 each on average. These counts move charge from anions to cations, so they compare only between sites with like neighbours, and to about 0.03 electron. In our tests an imbalance of under 0.2 electron followed the gradient poorly."]}, "run_times": {"this_property": ["r²SCAN+rVV10 single point with electric field gradients (10 atoms, 243 k-points): 27 s on 4 vCPUs (Intel Xeon).", "r²SCAN+rVV10 single point (10 atoms, 243 k-points): 29 s on 4 vCPUs (Intel Xeon).", "Together these used 3.7 vCPU-minutes."]}}